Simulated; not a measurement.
{"formula": "NpMo2O6", "space_group": "P4_2/mnm", "property": "magnetic ground state among collinear orders", "method": {"name": "r²SCAN+U (U = 1 eV on Np and 2.7 eV on Mo)", "program": "dft", "known_error": "Our tests don't give its error for the magnetic order of a compound of Np or Pu, and it can choose the wrong order, or give one to a crystal that really has none."}, "notes": ["The moments are spins alone, and a site's is that within a sphere whose radius is about 0.4 of its atom's shortest bond. That holds only a third to three quarters of a 4d or 5d ion's spin.", "A label such as O1 counts that element's sites, in the structure's order.", "The values with spin–orbit coupling rest on a further run, with no atom moved and the spins started along c. All the others leave it out. A small change in an actinide's spin doesn't show that the coupling matters little.", "The polarisation is averaged over about 0.1 eV.", "The moments on neptunium are the spins alone, without the orbital moment, which opposes the spin and is usually as large or larger. The real moments on neptunium, and their order, may be quite different, or they may vanish."], "caution": "Some of these results are doubtful; see the notes after them.", "values": {"magnetic_order": "ferromagnetic", "kind_of_order_is_decided_in_this_method": true, "net_moment_μB_per_formula_unit": 7.0, "magnetisation_T": 0.71, "site_moments_μB": {"Np": 2.3, "Mo": 1.41, "O1": -0.03, "O2": -0.1}, "spin_polarisation_at_fermi_level_percent": 100, "whole_band_gap_of_the_insulating_spin_eV": 3.98, "with_spin_orbit": {"sizes_of_spin_moments_μB": {"Np": 2.16, "Mo": 1.41}, "net_spin_moment_μB_per_formula_unit": 6.89}, "without_it_on_the_same_k_points": {"sizes_of_spin_moments_μB": {"Np": 2.3, "Mo": 1.41}, "net_spin_moment_μB_per_formula_unit": 7.0}, "list_of_orders": [{"order": "parallel spins", "energy_meV_per_magnetic_atom": 0}, {"order": "spins opposed in none of the Mo–Np pairs at 3.25 Å, none of the Mo–Mo pairs at 3.28 Å, 1/4 at 3.79 Å and 1/4 of the Np–Np pairs at 5.97 Å", "energy_meV_per_magnetic_atom": 64}, {"order": "spins opposed in all of the Mo–Np pairs at 3.25 Å, all of the Mo–Mo pairs at 3.28 Å, half at 3.79 Å and half of the Np–Np pairs at 5.97 Å", "energy_meV_per_magnetic_atom": 89}, {"order": "Mo opposed to Np (spins opposed in all of the Mo–Np pairs at 3.25 Å, none of the Mo–Mo pairs at 3.28 Å, none at 3.79 Å and none of the Np–Np pairs at 5.97 Å) (1.5 μB on Np)", "energy_meV_per_magnetic_atom": 161}]}, "structure": {"cell": {"a": 4.846, "c": 9.778}, "sites": [["Np", "2a", 0, 0, 0], ["Mo", "4e", 0, 0, 0.3325], ["O", "4f", 0.3165, 0.3165, 0], ["O", "8j", 0.2991, 0.2991, 0.327]], "relaxed_in": "r²SCAN+U (U = 1 eV on Np and 2.7 eV on Mo)", "starting_structure": "a calculated one from the Alexandria database"}, "ground_state": {"method": "r²SCAN+U", "program": "dft", "energy_above_hull_meV_per_atom": 106}, "notes_on_the_results": {"notes": ["By their coarse meshes of k-points, the list's energies can be several meV off.", "This is the lowest state found from 17 collinear starts. The list's distances and energies, per Np or Mo atom, are from rougher runs with fewer k-points, on the structure relaxed from parallel spins. With the full k-points, the best other state of short period (spins opposed in all of the Mo–Np pairs at 3.25 Å, all of Mo–Mo at 3.28 Å, half at 3.79 Å and half of Np–Np at 5.97 Å) lies 89 meV per Np or Mo atom higher. An order that turns over less often, as with two layers up and two down, or unevenly, as with one spin in four, lies closer to parallel spins, at +64 meV per Np or Mo atom in the rougher runs, but isn't counted as the best other state. The list leaves out further states, from +114 up.", "The electrons with a U may settle in several states, and this is the lowest that a search found in this cell.", "It is a half-metal, with its gap in the minority spin.", "A U works against bonds between atoms of Mo or W, and favours moments in their place. In our tests the U stretched the Mo–Mo pairs of four halides 0.6 to 0.7 Å beyond their measured lengths, which r²SCAN alone missed by 0.2 to 0.3. It stretched two other crystals' by 0.2, and left several as they were. In this crystal, atoms of Mo or W have moments, and their polyhedra share edges or faces. Not all such neighbours really bond. But if these do, their moments, their couplings and the gap may be false, and a form with shorter bonds may be more stable. An oxide may also seem much more stable than it is: of 36 with such moments, the U lowered the energy above the hull in 28, and by over 100 meV per atom in 11.", "The crystal comes out as a metal with its U, which suits insulators: a U favours moments, and an order of charges or orbitals that would open a gap can be missed."]}}